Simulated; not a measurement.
{"material": "amorphous Sn₆₅In₂₉W₆ oxide", "nominal_atomic_percent": {"In": 9.95, "O": 65.69, "Sn": 22.3, "W": 2.06}, "how_its_cells_were_made": "The learned potential PET-MAD-S 1.6 cooled 6 melts of about 100 atoms (starting temperature 3600 to 4000 K) at 79 to 89 K/ps, with its pressure corrected to DFT's, to 45% of their starting temperature, and then to 300 K in a few ps. VASP, in r²SCAN+rVV10 without spin, then relaxed each glass's atoms and volume at 0 K. Springs kept the hot anions from pairing. So fast a quench leaves more disorder than a real glass has, and the composition may really crystallise or unmix.", "cell": "Number 1 of 6. One cell's values scatter about the glass's.", "atoms_in_the_cell": {"In": 10, "O": 65, "Sn": 22, "W": 2}, "structure": {"method": "A learned potential's quench, last relaxed in r²SCAN+rVV10 by our DFT code.", "cubic_cell_side_angstrom": 10.834, "positions_angstrom": {"In": [[0.47, 8.18, 6.08], [2.81, 6.28, 6.91], [6.15, 7.06, 1.82], [8.5, 4.43, 10.44], [2.48, 10.39, 7.46], [5.84, 0.2, 3.18], [3.16, 2.62, 3.25], [7.36, 3.47, 7.15], [8.62, 9.15, 3.63], [8.56, 1.67, 4.56]], "O": [[4.23, 7.29, 2.56], [1.25, 4.76, 2.56], [7.84, 8.22, 1.88], [10.11, 5.04, 4.87], [4.65, 0.97, 9.92], [4.68, 5.56, 0.57], [2.53, 3.96, 9.79], [1.59, 3.77, 5.94], [1.85, 6.3, 10.83], [8.37, 2.71, 9.1], [10.46, 1.04, 1.55], [3.5, 9.52, 9.14], [9.77, 0.27, 10.0], [0.89, 5.61, 7.88], [6.62, 6.58, 7.92], [0.46, 8.76, 9.99], [6.38, 8.85, 3.84], [1.9, 8.17, 7.66], [4.68, 3.15, 10.77], [0.21, 3.19, 8.45], [9.26, 3.13, 3.05], [1.76, 9.59, 5.43], [1.64, 0.62, 10.15], [8.56, 8.53, 9.96], [1.16, 2.16, 3.75], [4.66, 10.17, 1.65], [9.6, 6.06, 2.32], [9.86, 10.83, 4.57], [3.94, 4.48, 2.8], [7.65, 6.49, 4.75], [6.76, 5.15, 2.58], [1.72, 7.39, 2.61], [7.91, 0.22, 2.74], [9.92, 6.04, 10.12], [9.58, 8.02, 7.28], [9.99, 9.33, 1.39], [0.32, 10.71, 7.76], [3.75, 6.63, 8.83], [2.21, 2.45, 1.35], [2.51, 9.0, 0.63], [10.14, 7.94, 4.36], [5.13, 2.09, 2.64], [4.72, 10.04, 6.61], [8.61, 10.79, 7.69], [8.79, 5.09, 7.3], [4.41, 7.29, 5.66], [3.13, 1.84, 8.14], [7.42, 3.47, 5.04], [4.09, 9.82, 4.17], [6.95, 0.42, 0.05], [4.07, 2.55, 5.23], [3.77, 4.36, 7.37], [1.51, 6.52, 5.31], [6.27, 9.58, 8.84], [6.91, 8.73, 6.3], [7.47, 6.28, 0.05], [6.29, 1.7, 7.8], [1.98, 1.19, 6.09], [1.71, 10.41, 2.67], [6.86, 0.49, 5.18], [5.45, 8.09, 0.03], [10.49, 3.69, 0.27], [7.19, 3.16, 0.65], [9.5, 2.46, 6.47], [6.2, 4.09, 8.92]], "Sn": [[2.95, 2.04, 10.33], [5.55, 3.84, 1.68], [0.36, 6.29, 3.64], [2.9, 5.88, 1.77], [8.05, 6.89, 6.6], [8.34, 4.84, 3.8], [2.34, 7.96, 9.67], [6.39, 2.13, 9.84], [6.69, 10.69, 7.15], [6.79, 7.69, 9.48], [0.73, 4.85, 9.78], [9.91, 1.52, 8.29], [0.98, 0.3, 4.48], [3.15, 8.99, 2.54], [0.86, 10.31, 0.71], [10.59, 4.29, 6.72], [0.25, 2.94, 2.04], [9.86, 9.44, 8.72], [4.39, 4.84, 9.45], [5.0, 9.99, 10.47], [9.27, 7.37, 0.73], [8.73, 0.18, 0.91]], "W": [[2.95, 2.8, 6.59], [5.22, 8.8, 5.32]]}}, "density": {"method": "The volume that VASP's r²SCAN+rVV10 gave after the learned potential's quench.", "known_error": "It was 4% from the measured density (root mean square) in 45 oxide glasses and dense films.", "g_per_cm3": 6.75}, "thermal_conductivity": {"method": "Calculated by the harmonic theory of Allen and Feldman, in r²SCAN+rVV10 without spin, by our plane-wave PAW DFT code. That relaxed the cell's atoms again at its volume, to 0.003 eV/Å, and found its force constants by perturbation theory, at 500 eV and Γ. They were interpolated to 4×4×4 wavevectors, with the long-ranged forces of the Born charges. A mode's diffusivity sums its couplings to the others by the heat flux, and we gave that sum's delta function a Gaussian's standard deviation of 1.1 meV, which is four spacings of the lower half of the modes. The modes have Bose–Einstein statistics, and the structure is frozen at every temperature. Anharmonicity, the long free paths of sound waves, any electrons' heat and a film's interfaces are left out.", "known_error": "It usually reads low, and it failed its check on films. For about 55 bulk oxide glasses at room temperature, it gave a median 0.8 of the measured value, and 0.65 to 1.1 for eight in ten. About a quarter of those were measured as diffusivities, which we multiplied by our own heat capacities. For 19 oxide and nitride films the median was 0.8 too, but that range was 0.5 to 1.6, and it predicted the changes between one laboratory's films no better than assuming none. In–Zn and In–Ga–Zn oxides read 0.45 to 0.75, and no oxide of Hf or Zr could be checked. Other temperatures are nearly unchecked, and the cold values can be much lower still, as Si₃N₄'s was at 100 K.", "at_300_k_w_per_m_k": 0.78, "along_x_y_and_z_at_300_k_w_per_m_k": [0.734, 0.794, 0.81], "by_temperature_w_per_m_k": {"100 K": 0.411, "150 K": 0.553, "200 K": 0.656, "250 K": 0.728, "300 K": 0.78, "400 K": 0.843, "500 K": 0.878, "600 K": 0.899}}, "dielectric_response": {"method": "Perturbation theory in r²SCAN+rVV10 by our DFT code, on a shifted 2×2×2 mesh, with the ions' part from the harmonic modes at Γ. One soft mode can dominate that part in a cell.", "known_error": "These weren't themselves checked against measurements. In 356 oxide cells both constants were a median 2% above those of a method in VASP, whose static constant erred by about 25% against measured oxides. That one was 1.6 to 1.8 times too high for five of nine films with much La or Zr, and only 0.4 to 0.6 of the four highest measured constants, those of Nb₂O₅, SrTa₂O₆, LaLuO₃ and a bismuth borate.", "electronic_dielectric_constant": 4.37, "static_dielectric_constant": 14.8, "mean_born_charges_e": {"In": 3.44, "O": -2.11, "Sn": 4.16, "W": 5.67}}, "run_times": ["r²SCAN+rVV10 relaxation, perturbation theory with a field and Allen–Feldman sums in our DFT code (99 atoms): 633 s on 16 vCPUs (AMD EPYC)."]}